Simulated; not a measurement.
{"film": "NiAl", "face": "NiAl(110)", "precursor": "Ni(CO)4", "co_reactants": ["AlH3(N(CH3)3)"], "about": "A calculated cycle of thermal atomic layer deposition (ALD), in growth on one face of the film itself, so it says nothing of nucleation on another material. Its values are calculated, and use a measurement only where they say so. The precursor and the process may never have been tried, and volatility wasn't calculated. * marks an adsorbed species, (g) a gas and (s) a solid. Formulas show which atoms are joined, and no multiple bonds.", "caveat": "In rev-vdW-DF2's tests of this slab with Cl, CO and an adatom, a finer k-mesh than the energies' moved an energy of adsorption by up to 0.02 eV (1.2%), a wider cell (where the site was the same) by 0.01 eV (1.1%), and more held layers by 0.04 eV (2.9%), where the percentages are of those energies' mean size.", "series": ["Thermal ALD on NiAl(110) with AlH3(N(CH3)3), in which the metal's precursor changes", "Thermal ALD on NiAl(110) from Ni(CO)4, in which the co-reactant changes", "Thermal ALD from Ni(CO)4 and AlH3(N(CH3)3), in which the film or its face changes"], "conditions": "Ni(CO)4 at 10 Pa for 2 s, then AlH3(N(CH3)3) at 100 Pa for 10 s, each followed by 5 s in vacuum.", "method": {"slab": "The slab was cut from the crystal at rev-vdW-DF2's lattice (a = 2.881 Å), and is 6.2 Å thick, with its lowest 50% of atoms held and Al and Ni outermost. In rev-vdW-DF2 it had the lowest surface energy of 8 endings of 5 low-index faces that aren't polar, each in its smallest cell, at chemical potentials midway between those of the film's equilibria with its two neighbouring solids.", "dft": "Plane-wave PAW DFT in our DFT code. Each adsorbed fragment and each step was calculated alone on a slab about 11 to 14 Å wide. Learned potentials proposed poses and paths, and rev-vdW-DF2 gave the structures and the adsorbates' harmonic vibrations. r²SCAN+rVV10, optB88-vdW and RPBE are single points on those. optB88-vdW is close kin to rev-vdW-DF2, so their agreement shows little. RPBE has no dispersion, and can leave a molecule unbound on those structures, which acts as a false barrier to its landing, so its kinetics means little for bulky precursors.", "network": "The steps were listed by rule: the loss of each ligand, the scissions of small fragments, chosen transfers of H and of ligands, and the ways to volatile products. A step outside that list may be faster. A metal complex or silane that any of our cycles doses is taken only in the pose in which it lands, even where a step makes it on the face. Some have a form that is lower by 0.2 to about 2 eV, so such a step can be far too slow. A larger ligand breaks down only by the one or two routes that a rough search with the learned potential PET-MAD found easiest, and takes H in one order. That choice matters: for one Ru precursor, adding other cycles' carbon fragments cut the growth 7 to 600 times, and the precursor's own deposition thousands of times. The co-reactant by itself runs on all this cycle's steps, which depend on the precursor's ligands, so its own deposit, and whether growth counts as self-limited, can differ greatly between cycles on one face.", "rates": "Harmonic transition-state theory, on the adsorbates' own modes less a saddle's lowest, with those under 50 cm⁻¹ raised to that, and ideal gases with their full entropy. There's no tunnelling, and equivalent paths count once. Diffusion and a molecule's landing in its adsorbed state are assumed to have no barrier. An atom joins or leaves a solid, with no barrier, as a bare adatom. On a flat face a lone one usually lies well above the solid, so the last ligand may leave more easily at a real step or island. A metal atom can also do so with one of the face's O, as at a kink, and in a further run with one halogen. Either can give etching, which may or may not be real. Where DFT's layers of a compound film's own elements, or of Al or Zn, gather into islands, atoms also pass straight between those and the solids, which can speed etching as well as growth, though a step's values are a lone adatom's. Other atoms first have to leave theirs.", "simulation": "Our own mean-field rate equations, with 15 sites a nm² and nothing fitted to measurements, ran from the clean face for up to 100 cycles. Residues can go on building up for thousands, so even a growth that isn't marked as still changing may later fall, or stop. By-products never return, one with a metal, Si or B but no C or H leaves no faster than its vapour pressure in that functional allows (where it isn't also a reactant, and the calculated solids and 100 Pa of O2 can make it up; RPBE's is often many powers of ten above the others', and can give false etching), and the face keeps its structure. In a cycle, residues stay on top and block the face, and a solid that their chemical potentials favour is only noted. The precursor was also run by itself, on the steps that all its cycles on this face share, and once more with its metal's carbides, nitrides, oxides and phosphides free to grow and one atomic layer of the film within reach. Any carbon of its own can also become graphite, with no barrier, in a third such run, and in no other. In those three its own O, and its N except on a nitride, are crowded as its other fragments are. No other solid has a surface of its own, so the model can miss the growth of an oxide that ends a real window. The cycles ended sooner only where they repeated exactly, or were very slow to integrate. Any others are marked as still changing if their deposit varied by over 5% plus 0.005 atoms a nm² in the last 30, unless they swing. A swing's mean can depend on the time steps. The metal and each calculated compound of the film's two elements can grow, with no barrier to nucleation or to mixing, though a bare metal atom reaches a compound only through its pure solid, and one atomic layer of the earlier film can react in each cycle, or in the whole of a reactant's run by itself. Many windows rest on that depth. Bare foreign adatoms that are under 1e-20 a site name no solid, unless the face also holds islands of them, or bare carbon chains.", "crowding": "A fragment's binding weakens as in DFT's layers of it, or of one with the same two or more atoms other than H, and steeply beyond the densest, which a small cell can make too sharp for a large ligand. Any other, and NH3, is raised by the layer's spreading pressure times its van der Waals footprint, and if it's volatile by at most its binding. Any attraction in DFT's layers is left out, unless single atoms gather into islands. A gas with a calculated vapour pressure counts as volatile above 1e-4 Pa, a sharp switch that can itself start or stop the growth. Only this cycle's own layers lend their curves, so another cycle on this face may crowd the same fragment differently. A molecule that may lie on top of the layer takes almost no room, so one that evaporates slowly can pile up past a layer. A metal complex's saddle is raised as its reactants are, and any other by the mean of its two sides. There are no hydrogen bonds between unlike species, so NH3 and H2O are hindered too much. In 5678 of our rev-vdW-DF2 calculations of a fragment or a saddle in a layer of another, made after this rule was chosen, the mean rise was 0.52 eV, and 0.80 eV by this rule, whose mean error was 0.50 eV (77% of the rises' mean size). 40% of those layers were of O, CO, Cl or F, and 75% on pure metals. A full layer can jam, since a step's products need their whole size in it, which can give a false lack of growth. Growth can be very sensitive to those sizes: making one residue 7% smaller cut one cycle's a hundredfold, and giving fragments that differ only in H their own sizes, in place of one, moved some onsets by over 200 K, in several functionals alike. The model also assumes that H crowds only H, that bare metal atoms crowd only each other, that a co-reactant's own O, N, halogen, Si, B, Al or Zn species crowd only each other (but for O beside a halide or oxide precursor), and that all the rest crowd each other. In DFT's layers those groups do crowd each other. The assumption stands in for a real layer's defects and for reactions on top of it, so the groups' amounts can add up to more than a real face holds. One further run has a single group. Where a layer was calculated in two cells, and its lone fragment binds more strongly in the wider one than in the narrower, that gain is left out, as is any smaller repulsion. Once off its Al, the alane's amine is crowded with the precursor's residues, on its own layer's curve, but is raised by at most its binding."}, "checks_against_measurements": ["This model missed our pass mark against published processes (70% of each outcome right, and temperatures within 50 K, better than guessing their median and 75% in order). So did an earlier version, whose cases guided its changes. It ran at its own doses, on flat faces, and is fitted to no case, but wasn't built blind to any. Growth counted, self-limited or not, at any temperature that the paper tried, unless one foreign solid stayed favoured. The figures are rev-vdW-DF2's. Its new cases are too few for a pass. Of 6 processes that grew the metal, it grew it in 3, but all of those are just old cases with one more dose. In 6 that grew an oxide or a nitride, it grew no metal, but nothing else either. For 7 precursors, its temperatures of decomposition were a mean 219 K from the published ones (42% of the absolute temperature; +162 K with its sign), or 120 K (23%; +40 K) if their carbon can become graphite, against 85 K for guessing their median. Many of the published ones are only upper bounds, and one is disputed. On the old cases, which are no test of the changes, it grew the metal in 19 of the 24 that did (RPBE in 4, and rev-vdW-DF2 in 2 if every adsorbate crowds every other), and wrongly in 3 of the 11 that didn't. It was off by 78 K (16%; +58 K) in 18 lowest reported temperatures of growth, against 47 K for guessing, and by 267 K (50%; +255 K) in 8 of decomposition, or 126 K (24%; +37 K) with graphite, against 86 K. Temperatures outside 50 to 650 °C count as those ends, and without graphite 9 of the 15 precursors didn't decompose below 650 °C. Most of the processes that grew the metal burn the ligands of Ru, Rh or Ir, and none confirms the model's growth from a chloride, or of a silicide or an aluminide.", "Against the tabulated enthalpies of 26 whole reactions of 12 precursors (halides, carbonyls and RuO₄), for each molecule of precursor, the mean absolute error was 1.57 eV (47% of the mean size) in rev-vdW-DF2, 1.59 (47%) in r²SCAN+rVV10, 1.94 (57%) in optB88-vdW and 1.76 (52%) in RPBE. Every one was too far uphill in every method, so the methods' spread doesn't show this error. VASP repeated three of them in all but RPBE, and was a further 0.05 to 0.36 eV uphill (2% to 13% of the error). In rev-vdW-DF2, 93 differences between them of over 0.3 eV (5.1 on average) were 15% off, and 95% had the right sign. So rev-vdW-DF2 missed our pass mark (0.5 eV and 15%). For 3 that burn two precursors' ligands, the mean absolute error was 5.53 eV (8.9% of the mean size) in rev-vdW-DF2, 4.46 (7.1%) in r²SCAN+rVV10, 5.67 (9.1%) in optB88-vdW and 4.88 (7.8%) in RPBE. So rev-vdW-DF2 missed our pass mark (the same).", "Against 15 barriers of small molecules on Ru, Rh, Ir and NiAl, derived from measurements (three are those of functionals that match molecular beams, one of them RPBE), the mean absolute error was 0.41 eV (46% of the mean size) in rev-vdW-DF2, 0.50 (55%) in r²SCAN+rVV10, 0.35 (39%) in optB88-vdW and 0.16 (18%) in RPBE. On average rev-vdW-DF2 put the 7 from the gas 0.56 eV (77%) too low, the 5 splittings on the surface 0.29 eV (31%) too low and the 3 recombinations 0.28 eV (22%) too high. In rev-vdW-DF2, 29 differences between them of over 0.2 eV (0.87 on average) were 58% off, and 86% had the right sign. So rev-vdW-DF2 missed our pass mark (0.2 eV and 25%, with differences under 50% off and 85% right in sign). RPBE met it. Trends between faces are barely tested. No measured case had a halogen, a precursor or a large ligand, or was on Mo or a silicide.", "Against 9 binding energies of H, O and small molecules on Ru, Rh and Ir, derived from measurements, the mean absolute error was 0.33 eV (29% of the mean size) in rev-vdW-DF2, 0.49 (43%) in r²SCAN+rVV10, 0.33 (29%) in optB88-vdW and 0.29 (25%) in RPBE. In rev-vdW-DF2, all of them were too strong. RPBE's error is mostly that of NH₃ and two alkanes, which it binds too weakly or not at all. In rev-vdW-DF2, 7 differences between them of over 0.2 eV (0.61 on average) were 25% off, and 100% had the right sign. So rev-vdW-DF2 missed our pass mark (0.2 eV and 25%, with differences under 50% off and 85% right in sign). Trends between faces are barely tested. No measured case had a halogen, a precursor or a large ligand, or was on Mo or a compound."], "this_network": {"fragments": 70, "steps": {"with a saddle": 109, "with no saddle on their lowest proposed path": 1, "with an estimated top": 1, "dropped, since a fragment of theirs falls apart by itself": 1}, "layers": 19}, "how_steps_are_given": "Each functional's list is the reaction energy and the barrier (electronic, in eV), and log10 of the rate constant per second at 200, 300 and 400 °C. All are for the bare face, and count from reactants that lie apart, so crowding changes them. A rate is the constant times each reactant's coverage, and a landing's is for one site at its dose's pressure. The bonds and the prefactor are rev-vdW-DF2's, and the prefactor goes with the electronic barrier at 300 °C. The lists of fastest steps rank only scissions, chosen transfers and desorption, and not additions or most other reverse steps, which may be faster.", "cycle": {"simulation": "rev-vdW-DF2's at 50 °C", "outcome": "unlimited growth, off the film's composition, with solid Al2O3 favoured; the co-reactant by itself, from the clean face, goes on depositing its own metal", "its last cycle's balance for each Ni atom, to two figures, without traces but with side reactions, which an endless supply of gas can make huge": "210000 AlH3(N(CH3)3)(g) + Ni(CO)4(g) → 0.02 Ni2Al3(s) + 0.95 NiAl3(s) + 210000 Al(s) + 210000 N(CH3)3(g) + 4 CO(g) + 310000 H2(g)", "route": "One closed route along that cycle's net flows, for one unit of NiAl3. Others run beside it, so its net reaction needn't be the balance.", "net": {"reaction": "3 AlH3(N(CH3)3)(g) + Ni(CO)4(g) → NiAl3(s) + 3 N(CH3)3(g) + 4 CO(g) + 9/2 H2(g)", "electronic energy, and free energy at 200, 300 and 400 °C with each gas at 1 bar, in eV": {"rev-vdW-DF2": [1.24, -3.58, -4.51, -5.44], "r²SCAN+rVV10": [1.44, -3.38, -4.31, -5.24], "optB88-vdW": [1.71, -3.11, -4.04, -4.96], "RPBE": [0.45, -4.37, -5.3, -6.22]}, "agreement": "The functionals agree on the sign at 300 °C, where they differ by up to 1.26 eV, or 28% of its mean size.", "by_other_methods": {"about": "Enthalpy at 298 K, partly from measurement. The gases and the solid's free atoms are in each method, in Gaussians, with rev-vdW-DF2's vibrations. The atoms condense by their elements' measured enthalpies of sublimation (CRC Handbook, 2000), and a compound forms from its elements in rev-vdW-DF2. It has no spin–orbit coupling, whose lowering of a heavy atom would put deposition further downhill. No rate or simulation uses it. Against the tabulated enthalpies of 12 reductions of gaseous halides and oxides by H₂, the mean absolute error was 0.46 eV (20% of the mean size) in ωB97M-V, 0.55 (23%) in ωB97M(2) and 0.35 (15%) in CCSD(T). So ωB97M-V missed our pass mark (0.5 eV and 15%). On the 26 reactions by which the slabs' methods were checked, the mean absolute error was 0.72 eV (21% of the mean size) in ωB97M-V, 0.85 (25%) in ωB97M(2) and 0.32 (9.4%) in CCSD(T). On the 3 that burn ligands, the mean absolute error was 1.68 eV (2.7% of the mean size) in ωB97M-V, 1.68 (2.7%) in ωB97M(2) and 0.32 (2.1%) in CCSD(T) (on the 1 that gave a value). No scored case had Rh or Ir. The double hybrid ωB97M(2) can break down on Ni and Co complexes: it gives 4.0 eV for Ni(CO)4 → Ni + 4 CO, over twice CCSD(T)'s 1.9. No scored case had Co.", "enthalpy_at_25_°C_eV": {"CCSD(T)": 0.54, "ωB97M-V": -0.38, "ωB97M(2)": 2.87}}}, "doses": [{"dose": "Ni(CO)4", "sum": "Ni(CO)4(g) + 3 Al* → NiAl3(s) + 4 CO(g)", "steps": [{"step": "Ni(CO)4(g) → Ni(CO)4*", "rev-vdW-DF2": [-1.73, 0.0, 3.8, 3.7, 3.7], "r²SCAN+rVV10": [-2.12, 0.0, 3.8, 3.7, 3.7], "optB88-vdW": [-1.66, 0.0, 3.8, 3.7, 3.7], "RPBE": [-0.4, 0.0, 3.2, 2.7, 2.3]}, {"step": "Ni(CO)4* → Ni(CO)3* + CO*", "note": "Its lowest proposed path had no saddle. Any further barrier is the height of a pose on that path over the lowest one.", "rev-vdW-DF2": [-0.43, 0.0, 13.0, 13.1, 13.1], "r²SCAN+rVV10": [-0.44, 0.0, 13.0, 13.1, 13.1], "optB88-vdW": [-0.4, 0.0, 13.0, 13.1, 13.1], "RPBE": [-0.5, 0.0, 13.0, 13.1, 13.1], "log10_prefactor": 13.1}, {"step": "Ni(CO)3* → Ni(CO)2* + CO*", "rev-vdW-DF2": [-0.02, 0.28, 9.8, 10.3, 10.7], "r²SCAN+rVV10": [0.02, 0.28, 9.7, 10.2, 10.6], "optB88-vdW": [-0.04, 0.28, 9.8, 10.3, 10.6], "RPBE": [-0.12, 0.29, 9.7, 10.2, 10.6], "bonds_at_the_saddle": "Ni–C 2.75 Å", "log10_prefactor": 12.7}, {"step": "Ni(CO)2* → Ni(CO)* + CO*", "rev-vdW-DF2": [0.39, 0.53, 7.2, 8.2, 8.9], "r²SCAN+rVV10": [0.39, 0.55, 7.0, 8.0, 8.8], "optB88-vdW": [0.38, 0.51, 7.5, 8.4, 9.1], "RPBE": [0.28, 0.47, 7.9, 8.8, 9.4], "bonds_at_the_saddle": "Ni–C 2.50 Å", "log10_prefactor": 12.9}, {"step": "Ni(CO)* → Ni* + CO*", "rev-vdW-DF2": [0.45, 0.68, 5.1, 6.3, 7.2], "r²SCAN+rVV10": [0.44, 0.65, 5.4, 6.6, 7.4], "optB88-vdW": [0.48, 0.73, 4.5, 5.9, 6.8], "RPBE": [0.55, 0.85, 3.2, 4.8, 5.9], "bonds_at_the_saddle": "Ni–C 2.75 Å", "log10_prefactor": 12.3}, {"step": "CO* → CO(g)", "times": "4", "rev-vdW-DF2": [1.29, 1.29, 2.7, 4.9, 6.4], "r²SCAN+rVV10": [1.47, 1.47, 0.7, 3.3, 5.0], "optB88-vdW": [1.23, 1.23, 3.2, 5.3, 6.8], "RPBE": [0.92, 0.92, 6.5, 8.0, 9.1], "log10_prefactor": 16.2}, {"step": "Ni* → Ni(s)", "reaction_energy_eV": {"rev-vdW-DF2": -0.96, "r²SCAN+rVV10": -1.2, "optB88-vdW": -0.92, "RPBE": -0.87}}, {"step": "1/3 Ni(s) + Al* → 1/3 NiAl3(s)", "times": "3", "reaction_energy_eV": {"rev-vdW-DF2": -0.74, "optB88-vdW": -0.7, "RPBE": -0.86}}]}, {"dose": "AlH3(N(CH3)3)", "sum": "3 AlH3(N(CH3)3)(g) → 3 Al* + 3 N(CH3)3(g) + 9/2 H2(g)", "steps": [{"step": "AlH3(N(CH3)3)(g) → AlH3(N(CH3)3)*", "times": "3", "rev-vdW-DF2": [-1.94, 0.0, 4.9, 4.9, 4.9], "r²SCAN+rVV10": [-2.34, 0.0, 4.9, 4.9, 4.9], "optB88-vdW": [-1.83, 0.0, 4.9, 4.9, 4.9], "RPBE": [-1.05, 0.0, 4.9, 4.9, 4.9]}, {"step": "AlH3(N(CH3)3)* → AlH2(N(CH3)3)* + H*", "times": "3", "rev-vdW-DF2": [-0.12, 0.1, 12.4, 12.6, 12.7], "r²SCAN+rVV10": [-0.17, 0.09, 12.5, 12.7, 12.8], "optB88-vdW": [-0.08, 0.12, 12.2, 12.4, 12.5], "RPBE": [-0.11, 0.1, 12.4, 12.5, 12.6], "bonds_at_the_saddle": "Al–H 2.33 Å", "log10_prefactor": 13.4}, {"step": "AlH2(N(CH3)3)* → AlH(N(CH3)3)* + H*", "times": "3", "rev-vdW-DF2": [-0.03, 0.16, 11.9, 12.1, 12.3], "r²SCAN+rVV10": [-0.09, 0.15, 12.0, 12.3, 12.4], "optB88-vdW": [0.01, 0.19, 11.6, 11.9, 12.1], "RPBE": [-0.03, 0.16, 11.9, 12.2, 12.3], "bonds_at_the_saddle": "Al–H 2.59 Å", "log10_prefactor": 13.5}, {"step": "AlH(N(CH3)3)* → AlH* + N(CH3)3*", "times": "3", "rev-vdW-DF2": [0.06, 0.64, 7.0, 8.1, 8.9], "r²SCAN+rVV10": [0.11, 0.76, 5.7, 7.1, 8.0], "optB88-vdW": [0.04, 0.61, 7.3, 8.4, 9.1], "RPBE": [0.22, 0.49, 8.6, 9.4, 10.0], "bonds_at_the_saddle": "Al–N 3.53 Å", "log10_prefactor": 13.7}, {"step": "N(CH3)3* → N(CH3)3(g)", "times": "3", "rev-vdW-DF2": [1.01, 1.01, 7.0, 8.6, 9.8], "r²SCAN+rVV10": [1.1, 1.1, 6.0, 7.8, 9.0], "optB88-vdW": [1.09, 1.09, 6.1, 7.9, 9.1], "RPBE": [0.15, 0.15, 13.0, 13.1, 13.1], "log10_prefactor": 17.5}, {"step": "AlH* → Al* + H*", "times": "3", "rev-vdW-DF2": [0.31, 0.59, 7.1, 8.2, 8.9], "r²SCAN+rVV10": [0.34, 0.68, 6.2, 7.4, 8.2], "optB88-vdW": [0.37, 0.63, 6.7, 7.8, 8.6], "RPBE": [0.43, 0.7, 5.9, 7.2, 8.1], "bonds_at_the_saddle": "Al–H 2.43 Å", "log10_prefactor": 13.3}, {"step": "2 H* → H2*", "times": "9/2", "note": "Its top is the highest of several saddles.", "rev-vdW-DF2": [0.57, 0.78, 5.4, 6.9, 7.9], "r²SCAN+rVV10": [0.86, 0.87, 4.4, 6.1, 7.3], "optB88-vdW": [0.44, 0.78, 5.5, 7.0, 8.0], "RPBE": [0.36, 0.74, 5.8, 7.3, 8.3], "bonds_at_the_saddle": "H–H 1.26 Å", "log10_prefactor": 13.8}, {"step": "H2* → H2(g)", "times": "9/2", "rev-vdW-DF2": [0.04, 0.04, 11.8, 11.7, 11.6], "r²SCAN+rVV10": [0.04, 0.04, 11.8, 11.7, 11.6], "optB88-vdW": [0.05, 0.05, 11.6, 11.6, 11.5], "RPBE": [-0.01, 0.0, 12.3, 12.1, 11.9], "log10_prefactor": 12.0}]}]}, "competing_reactions": {"fastest_steps_of_each_reactant_and_ligand": {"Ni(CO)4*": [{"step": "Ni(CO)4* → Ni(CO)3* + CO*", "values": "as above"}, {"step": "Ni(CO)4* → Ni(CO)4(g)", "rev-vdW-DF2": [1.73, 1.73, -0.6, 2.5, 4.6], "r²SCAN+rVV10": [2.12, 2.12, -4.8, -1.0, 1.6], "optB88-vdW": [1.66, 1.66, 0.1, 3.0, 5.1], "RPBE": [0.4, 0.4, 13.0, 13.1, 13.1], "log10_prefactor": 17.7}], "AlH3(N(CH3)3)*": [{"step": "AlH3(N(CH3)3)* → AlH2(N(CH3)3)* + H*", "values": "as above"}, {"step": "AlH3(N(CH3)3)* → AlH3* + N(CH3)3*", "note": "Its top isn't a converged saddle, but is held where a learned potential's was.", "rev-vdW-DF2": [0.21, 6.3, 7.8, 8.8], "r²SCAN+rVV10": [0.3, 0.92, 5.3, 7.0, 8.1], "optB88-vdW": [0.16, 6.3, 7.8, 8.8], "RPBE": [0.38, 0.64, 8.3, 9.4, 10.2], "log10_prefactor": 15.0}, {"step": "AlH3(N(CH3)3)* → AlH3(N(CH3)3)(g)", "rev-vdW-DF2": [1.94, 1.94, -2.9, 0.6, 3.0], "r²SCAN+rVV10": [2.34, 2.34, -7.1, -2.9, 0.0], "optB88-vdW": [1.83, 1.83, -1.7, 1.6, 3.8], "RPBE": [1.05, 1.05, 6.6, 8.4, 9.6], "log10_prefactor": 17.7}], "CO*": [{"step": "CO* → CO(g)", "values": "as above"}, {"step": "CO* → C* + O*", "rev-vdW-DF2": [-0.24, 1.56, -4.3, -1.5, 0.4], "r²SCAN+rVV10": [-0.36, 1.58, -4.5, -1.7, 0.3], "optB88-vdW": [-0.36, 1.53, -4.0, -1.3, 0.7], "RPBE": [0.26, 2.04, -9.4, -5.7, -3.1], "bonds_at_the_saddle": "C–O 1.81 Å", "log10_prefactor": 12.2}], "N(CH3)3*": [{"step": "N(CH3)3* → N(CH3)3(g)", "values": "as above"}, {"step": "N(CH3)3* → CH3N(CH2)CH3* + H*", "rev-vdW-DF2": [0.48, 1.29, 0.3, 2.4, 3.9], "r²SCAN+rVV10": [0.32, 1.23, 0.9, 2.9, 4.4], "optB88-vdW": [0.58, 1.41, -1.0, 1.4, 3.0], "RPBE": [0.74, 1.51, -2.1, 0.5, 2.3], "bonds_at_the_saddle": "C–H 1.55 Å", "log10_prefactor": 13.7}]}, "the_precursor_alone": {"about": "One dose and purge of the precursor on the clean face at 400 °C, in rev-vdW-DF2's simulation.", "gases_given_off_less_taken_up_per_nm2": {"CO(g)": 620000, "Ni(CO)4(g)": -160000, "CO2(g)": 0.017}, "left_on_each_nm2": {"Ni*": 1.7, "O*": 0.59, "C2*": 0.23, "C*": 0.16}, "one_of_its_routes": "Ni(CO)4(g) → Ni(s) + 4 CO(g)", "steps": [{"step": "Ni(CO)4(g) → Ni(CO)4*", "values": "as above"}, {"step": "Ni(CO)4* → Ni(CO)3* + CO*", "values": "as above"}, {"step": "Ni(CO)3* → Ni(CO)2* + CO*", "values": "as above"}, {"step": "Ni(CO)2* → Ni(CO)* + CO*", "values": "as above"}, {"step": "Ni(CO)* → Ni* + CO*", "values": "as above"}, {"step": "CO* → CO(g)", "times": "4", "values": "as above"}, {"step": "Ni* → Ni(s)", "values": "as above"}]}, "by_thermodynamics": {"about": "Each reactant's most favourable overall reaction by itself or with the film, whatever its rate, among the calculated solids and this network's gases, by rev-vdW-DF2's free energy at 300 °C.", "Ni(CO)4": {"reaction": "49/6 NiAl(s) + Ni(CO)4(g) → 11/6 Ni5Al3(s) + 4/3 Al2O3(s) + 4 C(s)", "electronic energy, and free energy at 200, 300 and 400 °C with each gas at 1 bar, in eV": {"rev-vdW-DF2": [-13.51, -11.48, -11.09, -10.68], "r²SCAN+rVV10": [-14.37, -12.34, -11.94, -11.54], "optB88-vdW": [-14.27, -12.24, -11.84, -11.44], "RPBE": [-9.69, -7.66, -7.27, -6.86]}, "agreement": "The functionals agree on the sign at 300 °C, where they differ by up to 4.67 eV, or 44% of its mean size."}, "AlH3(N(CH3)3)": {"reaction": "AlH3(N(CH3)3)(g) → AlN(s) + 3 CH4(g)", "electronic energy, and free energy at 200, 300 and 400 °C with each gas at 1 bar, in eV": {"rev-vdW-DF2": [-4.87, -5.97, -6.21, -6.44], "r²SCAN+rVV10": [-5.29, -6.39, -6.63, -6.86], "optB88-vdW": [-4.94, -6.04, -6.27, -6.5], "RPBE": [-4.98, -6.09, -6.32, -6.55]}, "agreement": "The functionals agree on the sign at 300 °C, where they differ by up to 0.42 eV, or 7% of its mean size."}}, "decomposition_in_the_gas": {"method": "Single points in Gaussian bases in our DFT code, on PBE0-D3(BJ) structures, for the single steps that a search with the learned potential OrbMol-v2 found likeliest. Saddles have transition-state theory's rates, and bonds that break without one a ceiling, from rejoining at every collision. The rates are for 10 Pa of the vapour in 100 Pa of N2, and are forward ones alone, so less is lost where the products rejoin. Surfaces, chains and routes of several steps aren't counted, and can be far faster. Against 5 measured rates of silanes' and aluminium alkyls' eliminations at high pressure, the rates were off by a mean factor of 18.1 in ωB97M-V, 19.8 in PBE0-D3(BJ) and 86.0 in r²SCAN-D4. As free-energy barriers, in ωB97M-V, 8 differences between them of over 0.2 eV (0.68 on average) were 29% off, and 100% had the right sign. So ωB97M-V missed our pass mark (tenfold, with differences under 50% off and 85% right in sign). No transition metal's rate was checked, nor the slowing at low pressure. These rates aren't in the simulation.", "Ni(CO)4": {"fastest_at_400_°C": "Ni(CO)4 → Ni(CO)3 + CO", "doubts": ["Some of these results are doubtful; see the notes after them."], "log10 of a ceiling on the calculated channels' forward rate per second at 200, 300 and 400 °C": {"ωB97M-V": [4.4, 5.4, 6.0], "PBE0-D3(BJ)": [3.4, 4.7, 5.5], "r²SCAN-D4": [1.8, 3.6, 4.7], "ωB97M(2)": [0.3, 2.5, 3.9], "CCSD(T)": [2.6, 4.2, 5.1]}, "notes_on_the_results": {"doubts": ["ωB97M-V's energy of Ni(CO)4 → Ni(CO)3 + CO is 29 kJ/mol below CCSD(T)'s 131 (both electronic), so the main value is unsure."]}}, "AlH3(N(CH3)3)": {"fastest_at_400_°C": "AlH3(N(CH3)3) → AlH3 + N(CH3)3", "log10 of a ceiling on the calculated channels' forward rate per second at 200, 300 and 400 °C": {"ωB97M-V": [2.3, 4.2, 5.3], "PBE0-D3(BJ)": [2.3, 4.2, 5.3], "r²SCAN-D4": [2.0, 4.1, 5.2], "ωB97M(2)": [2.2, 4.2, 5.3], "CCSD(T)": [2.1, 4.1, 5.3]}}}}, "simulated_growth": {"about": "Simulated every 25 °C. Growth is the metal's atoms a nm² in the last cycle, and counts from 0.15. It's unlimited, as in chemical vapour deposition, if it's over 30 or if a dose of the precursor by itself still deposits over a quarter as much after 200 to 1,900 s of it, on the shared steps, which lack any traps or routes that this cycle's add. That deposit may then still be changing, by tenfold or more. What one reactant deposits otherwise is named at about that share, and etching is a net loss of the metal. Such rates assume an endless supply of gas. Self-limited growth needn't be saturated, since the cycle may clear the residues that stop a reactant by itself. A window is where growth is self-limited, the metal's share of the deposit is within 9 at.% of the film's, the precursor doesn't go on depositing with its residues, and no foreign solid is named. One is named only if it's favoured at the end of every dose (in unlimited growth, of the precursor's), among the elements and the incomplete set of compounds, nearly all binary, that were calculated. The face also has to hold over one atom a nm² of each of its foreign elements, even if only in whole ligands, so a solid may be favoured within a window too. Of several, the one that gains most for each of its atoms is named, though another may be more stable. All four functionals put every checked deposition from a halide, a carbonyl or RuO4 too far uphill, by about half of its enthalpy's mean size, so a lack of growth, or etching, may be false even where they agree.", "doubt": "Any metal from the precursor by itself grows at this compound face's rates, though it would soon cover the face, so such growth may be false. The precursor's carbon has no sink in the model's main runs, so any that stays shuts the face, and limits the growth by assumption. A lack of deposition by the precursor alone, or a window's upper end, is therefore no sign that it's stable. In the other limit, if its carbon can also become graphite with no barrier, which may be too easy, the precursor alone first goes on depositing at 50 °C in rev-vdW-DF2. Only bare C atoms and chains become graphite, so any other fragments can jam the face, and delay that by over 100 K. In rev-vdW-DF2 at 100 °C a dose converts or removes nearly all of the main solid in the one layer within reach, so with a deeper reach it might go on.", "rev-vdW-DF2": {"outcomes": {"50 °C": "unlimited growth, off the film's composition, with solid Al2O3 favoured; the co-reactant by itself, from the clean face, goes on depositing its own metal", "75 °C": "unlimited growth, off the film's composition, with solid C favoured; the co-reactant by itself, from the clean face, goes on depositing its own metal", "100 °C": "unlimited growth, off the film's composition, with solid C favoured; a dose converts or removes nearly all of the main solid within reach, so the amounts may depend on that assumed depth; the co-reactant by itself, from the clean face, goes on depositing its own metal", "125 to 325 °C": "unlimited growth, off the film's composition, with solid C favoured; the co-reactant by itself, from the clean face, goes on depositing its own metal", "350 to 500 °C": "unlimited growth, off the film's composition, with solid Al2O3 favoured; the co-reactant by itself, from the clean face, goes on depositing its own metal", "525 to 650 °C": "unlimited growth, off the film's composition, with solid C favoured; the co-reactant by itself, from the clean face, goes on depositing its own metal"}, "°C": [100, 150, 200, 250, 300, 350, 400], "Ni in a cycle": [15, 410, 6800, 63000, 170000, 160000, 160000], "Al in a cycle": [1400000, 14000000, 13000000, 12000000, 12000000, 11000000, 11000000], "Ni from the precursor alone, with no sink for its carbon": [14, 410, 6800, 63000, 170000, 160000, 160000], "Ni from the precursor alone, if its residues can form solids, and its carbon graphite, with no barrier": [14, 410, 6800, 63000, 170000, 160000, 160000], "atoms from AlH3(N(CH3)3) alone, in one dose after a long exposure of the clean face": [1400000, 14000000, 13000000, 12000000, 12000000, 11000000, 11000000], "C left in broken ligands by its first dose": [0, 0, 0, 0, 0, 0.34, 0.61]}, "r²SCAN+rVV10": {"outcomes": {"50 °C": "no growth of NiAl, with solid Al2O3 favoured", "75 to 150 °C": "unlimited growth, off the film's composition, with solid C favoured", "175 to 225 °C": "unlimited growth, off the film's composition, with solid C favoured; the co-reactant by itself, from the clean face, goes on depositing its own metal", "250 to 300 °C": "unlimited growth, with solid C favoured; the co-reactant by itself, from the clean face, goes on depositing its own metal", "325 to 375 °C": "unlimited growth, off the film's composition, with solid C favoured; the co-reactant by itself, from the clean face, goes on depositing its own metal", "400 to 525 °C": "unlimited growth, off the film's composition, with solid Al2O3 favoured; the co-reactant by itself, from the clean face, goes on depositing its own metal", "550 to 650 °C": "unlimited growth, off the film's composition, with solid C favoured; the co-reactant by itself, from the clean face, goes on depositing its own metal"}, "°C": [100, 150, 200, 250, 300, 350, 400], "Ni in a cycle": [3.5, 72, 1400, 9000, 68000, 160000, 160000], "Al in a cycle": [0.92, 18, 510, 8900, 95000, 690000, 11000000], "Ni from the precursor alone, with no sink for its carbon": [2.5, 72, 1400, 15000, 100000, 160000, 160000], "Ni from the precursor alone, if its residues can form solids, and its carbon graphite, with no barrier": [2.5, 72, 1400, 15000, 100000, 160000, 160000], "atoms from AlH3(N(CH3)3) alone, in one dose after a long exposure of the clean face": [0.6, 18, 510, 8900, 95000, 690000, 11000000], "still_changing_in_the_last_cycle": "250 °C", "C left in broken ligands by its first dose": [0, 0, 0, 0, 0, 0.044, 1.4], "at_50_°C_where_the_cycles_give_no_growth": {"left_on_each_nm2": {"Al(N(CH3)3)*": 3.4, "Ni(CO)2*": 2.9, "Ni(CO)3*": 0.93}, "most_limiting_step": "CO* → CO(g), in the dose and purge of Ni(CO)4. Its barrier on the bare face is 1.47 eV. Made ten times faster both ways, it raises the growth a few cycles later from 0.031 to 0.14, the most of 7 tried that pile up no residue. Over the last 20 of 200 more cycles the mean growth is 0.14 with that haste, and 0.031 without."}}, "optB88-vdW": {"outcomes": {"50 °C": "unlimited growth, off the film's composition, with solid Al2O3 favoured; the co-reactant by itself, from the clean face, goes on depositing its own metal", "75 °C": "unlimited growth, off the film's composition, with solid C favoured; the co-reactant by itself, from the clean face, goes on depositing its own metal", "100 °C": "unlimited growth, off the film's composition, with solid Al2O3 favoured; the co-reactant by itself, from the clean face, goes on depositing its own metal", "125 to 325 °C": "unlimited growth, off the film's composition, with solid C favoured; the co-reactant by itself, from the clean face, goes on depositing its own metal", "350 to 575 °C": "unlimited growth, off the film's composition, with solid Al2O3 favoured; the co-reactant by itself, from the clean face, goes on depositing its own metal", "600 to 650 °C": "unlimited growth, off the film's composition, with solid C favoured; the co-reactant by itself, from the clean face, goes on depositing its own metal"}, "°C": [100, 150, 200, 250, 300, 350, 400], "Ni in a cycle": [19, 520, 8400, 74000, 170000, 160000, 160000], "Al in a cycle": [1000000, 8300000, 13000000, 12000000, 12000000, 11000000, 11000000], "Ni from the precursor alone, with no sink for its carbon": [18, 520, 8400, 74000, 170000, 160000, 160000], "Ni from the precursor alone, if its residues can form solids, and its carbon graphite, with no barrier": [18, 520, 8400, 74000, 170000, 160000, 160000], "atoms from AlH3(N(CH3)3) alone, in one dose after a long exposure of the clean face": [1000000, 8300000, 13000000, 12000000, 12000000, 11000000, 11000000], "C left in broken ligands by its first dose": [0, 0, 0, 0, 0, 0.24, 0.41]}, "RPBE": {"outcomes": {"50 to 75 °C": "unlimited growth, off the film's composition, with solid Al2O3 favoured; the co-reactant by itself, from the clean face, goes on depositing its own metal", "100 °C": "unlimited growth, off the film's composition, with solid C favoured; the co-reactant by itself, from the clean face, goes on depositing its own metal", "125 to 650 °C": "unlimited growth, off the film's composition; the co-reactant by itself, from the clean face, goes on depositing its own metal"}, "°C": [100, 150, 200, 250, 300, 350, 400], "Ni in a cycle": [52, 890, 4600, 8100, 6400, 4200, 3000], "Al in a cycle": [460000, 3700000, 12000000, 12000000, 12000000, 11000000, 11000000], "Ni from the precursor alone, with no sink for its carbon": [52, 890, 4600, 8100, 6400, 4200, 3000], "Ni from the precursor alone, if its residues can form solids, and its carbon graphite, with no barrier": [52, 890, 4600, 8100, 6400, 4200, 3000], "atoms from AlH3(N(CH3)3) alone, in one dose after a long exposure of the clean face": [460000, 3700000, 12000000, 12000000, 12000000, 11000000, 11000000], "C left in broken ligands by its first dose": [0, 0, 0, 0, 0, 0, 0]}, "rev-vdW-DF2, if every adsorbate crowds every other": {"50 °C": "the cycles deposit an excess of the co-reactant's metal, off the film's composition; the co-reactant by itself, from the clean face, goes on depositing its own metal", "75 °C": "unlimited growth, off the film's composition; the co-reactant by itself, from the clean face, goes on depositing its own metal", "100 to 125 °C": "unlimited growth, off the film's composition, with solid Al2O3 favoured; the co-reactant by itself, from the clean face, goes on depositing its own metal", "150 to 350 °C": "unlimited growth, off the film's composition, with solid C favoured; the co-reactant by itself, from the clean face, goes on depositing its own metal", "375 °C": "unlimited growth, off the film's composition, with solid Al2O3 favoured; the co-reactant by itself, from the clean face, goes on depositing its own metal", "400 to 525 °C": "unlimited growth, off the film's composition, with solid Al2O3 favoured", "550 to 625 °C": "unlimited growth, off the film's composition, with solid C favoured", "650 °C": "unlimited growth, off the film's composition"}}, "one_simulated_cycle": {"about": "Cycle 22 of rev-vdW-DF2's simulation at 50 °C, on each nm². Only the largest amounts are given.", "doses": [{"dose": "Ni(CO)4", "gases_given_off_less_taken_up": {"CO(g)": 0.93, "H2(g)": 0.43, "Ni(CO)4(g)": -0.24}, "left_after_its_purge": {"Al*": 13, "Ni(CO)2*": 3.9, "AlH*": 3.9, "H*": 0.15, "CO*": 0.063}, "change_in_solids": {"Al(s)": 0.35, "NiAl3(s)": 0.14}}, {"dose": "AlH3(N(CH3)3)", "gases_given_off_less_taken_up": {"H2(g)": 75000, "AlH3(N(CH3)3)(g)": -50000, "N(CH3)3(g)": 50000, "CO(g)": 0.032}, "left_after_its_purge": {"Al*": 13, "AlH*": 4.7, "Ni(CO)2*": 3.8, "H*": 0.24, "CO*": 0.21}, "change_in_solids": {"Al(s)": 50000, "NiAl3(s)": 0.09}}]}, "simulated_window_up_to_400_°C": {"rev-vdW-DF2": "none", "r²SCAN+rVV10": "none", "optB88-vdW": "none", "RPBE": "none", "agreement": "No functional has one.", "rev-vdW-DF2, if every adsorbate crowds every other": "none"}}